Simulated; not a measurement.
{"formula": "Sr3LaRh8", "space_group": "R3m", "property": "optical response and colour of a metal", "method": {"name": "r²SCAN", "program": "dft", "known_error": "In our tests on 21 metals, its reflectance near 633 nm missed the measured one by 4 percentage points in the median, but by 19 to 28 in copper, TiN and AuAl₂, and in an earlier test by 38 in VN."}, "notes": ["The spectrum is that of independent particles, without local fields or spin–orbit coupling. The free electrons' damping isn't calculated, but taken as 0.1 eV. The transitions between bands are smeared by 0.1 eV, and their lifetimes, which would smooth peaks and dips, are left out.", "A reflectance is a flat surface's at normal incidence, and the colour is that of its mirror reflection in daylight. They and ε are means over polarisations. The film is free-standing and has that mean ε, and the sunlight is AM1.5G. The sphere is far smaller than the wavelength, and a value for a range is a mean over photon energy.", "r²SCAN misplaces the f levels of La, so the transitions from or to them are unreliable.", "The lowest plasmon is taken as the first energy at which ε₁ rises through zero with an ε₂ under 2, or under 5 if that zero is sharp. The strongest peak of energy loss can lie far higher. Over 8 eV ε₁ often grazes zero, so the plasmon can be many eV wide, and another zero could have counted. Its energy hasn't been tested against measurement."], "values": {"unscreened_plasma_energy_of_free_electrons_eV": 4.16, "least_unscreened_plasma_energy_over_polarisations_eV": 4.04, "polarisation_of_plasmon_and_onset": "none, as they are those of the mean ε", "lowest_plasmon_eV": 9.45, "interband_onset_eV": null, "reflectance_percent": {"450 nm": 47, "550 nm": 66, "633 nm": 71, "650 nm": 71}, "permittivity_at_633_nm": {"ε1": -15, "ε2": 19}, "interband_ε2": {"0.5 eV": 55, "0.75 eV": 51, "1 eV": 57, "1.25 eV": 44, "1.5 eV": 38, "2 eV": 18, "3 eV": 12, "5 eV": 6.9}, "plasmonic_quality_−ε1/ε2_at_633_nm": 0.78, "colour_CIELAB": {"L*": 84, "a*": 2, "b*": 16, "C*": 16}, "sunlight_absorbed_by_an_opaque_piece_percent": 34, "daylight_through_a_10_nm_film_percent": 31, "width_of_hyperbolic_range_eV": 0.0, "absorption_of_a_small_sphere_in_water_um2_per_um3": {"400 to 700 nm": 19, "700 to 1350 nm": 3.3}, "mean_interband_ε2_from_800_to_2500_nm": 49}, "structure": {"cell": {"a": 5.438, "c": 26.561}, "sites": [["Sr", "3a", 0, 0, 0], ["Sr", "3a", 0, 0, 0.1241], ["Sr", "3a", 0, 0, 0.4971], ["La", "3a", 0, 0, 0.6234], ["Rh", "3a", 0, 0, 0.3111], ["Rh", "3a", 0, 0, 0.8111], ["Rh", "9b", 0.1661, 0.8339, 0.8953], ["Rh", "9b", 0.1675, 0.8325, 0.3935]], "relaxed_in": "r²SCAN", "starting_structure": "a calculated one from the Alexandria database"}, "ground_state": {"method": "r²SCAN", "program": "dft", "energy_above_hull_meV_per_atom": 2, "magnetic_order": "none"}, "notes_on_the_results": {"notes": ["The free electrons' plasma energy is 4.16 eV (4.2 across c and 4.0 along c). The mean ε₁ first rises through zero at 0.83 eV, but with an ε₂ of 55 that is too damped to count as a plasmon. The lowest zero that is sharp, or has little loss, is the plasmon at 9.45 eV.", "Up to 8 eV, the mean ε₂ of the transitions between bands has a local peak of 12 at 3.0 eV. It is already over 1 at 0.3 eV, the lowest energy that is looked at, so no onset is given. A clear window, in which it stays under 1 just above the plasmon, is looked for only where the plasmon lies under 5 eV.", "The absorption of a small sphere of it in water has no strong, clear peak between 0.5 and 5 eV, but rises to 78 μm² per μm³ by 5 eV. The sphere's plasmon needs ε₁ near −3.5 and a small ε₂."]}, "run_times": {"this_property": ["r²SCAN single point with independent-particle optics (12 atoms, 256 k-points, 224 bands, k·p interpolation between the k-points): 3.6 min on 4 vCPUs (AMD EPYC)."]}}